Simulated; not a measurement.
{"formula": "Fe(CO3)2", "space_group": "P-3", "property": "relaxed structure and formation energy", "method": {"name": "r²SCAN+U+rVV10 (U = 2.5 eV on Fe)", "program": "dft", "known_error": "On layered crystals in our tests, it missed measured formation enthalpies by 0.08 eV per atom and volumes by 1.9% on average. Its competing phases and elements may have used any of our builds. Put on one zero, their energies agreed within 0.13 meV per atom in nine of ten, but about one magnetic run in fifty ended in another state."}, "notes": ["A learned potential took the relaxation's first steps, and DFT finished it. No distortion of lower symmetry was looked for, except any that an order of spins or orbitals brings, so the crystal may be unstable against one.", "The hull is built from a list of measured and predicted phases of these elements, in the same method. Most of those were relaxed by a learned potential and then loosely by DFT, which in a few left the potential's cell as it was.", "The energies of the metals with a U, and of O₂, F₂ and Cl₂, each have a shift that is fitted to measured formation enthalpies.", "The states at the Fermi level are averaged over about 0.1 eV.", "The formation energy is relative to Fe's fitted energy, graphite and O₂'s fitted energy.", "r²SCAN+U+rVV10 can choose the wrong magnetic order, or give one to a crystal that really has none."], "caution": "Some of these results are doubtful; see the notes after them.", "structure": {"cell": {"a": 4.655, "c": 4.909}, "sites": [["Fe", "1a", 0, 0, 0], ["C", "2d", "1/3", "2/3", 0.2308], ["O", "6g", 0.0727, 0.381, 0.2312]], "relaxed_in": "r²SCAN+U+rVV10 (U = 2.5 eV on Fe)", "before_relaxation": {"source": "a calculated one from the Materials Project", "space_group": "P-1", "cell": {"a": 4.825, "b": 8.347, "c": 11.601, "alpha": 83.16, "beta": 78.02, "gamma": 89.97}, "sites": [["Fe", "2i", 0.1249, 0.3751, 0.25], ["Fe", "2i", 0.375, 0.1249, 0.7499], ["C", "2i", 0.0718, 0.6931, 0.3524], ["C", "2i", 0.178, 0.057, 0.1478], ["C", "2i", 0.3254, 0.4388, 0.8518], ["C", "2i", 0.4245, 0.8111, 0.6481], ["O", "2i", 0.0148, 0.9343, 0.1489], ["O", "2i", 0.0641, 0.4635, 0.8509], ["O", "2i", 0.0831, 0.2006, 0.1451], ["O", "2i", 0.1668, 0.5497, 0.355], ["O", "2i", 0.194, 0.2846, 0.6451], ["O", "2i", 0.235, 0.8159, 0.351], ["O", "2i", 0.255, 0.6942, 0.6438], ["O", "2i", 0.3142, 0.2137, 0.351], ["O", "2i", 0.3263, 0.9553, 0.6474], ["O", "2i", 0.4237, 0.2947, 0.8525], ["O", "2i", 0.4438, 0.0346, 0.1453], ["O", "2i", 0.4949, 0.5558, 0.856]]}}, "values": {"formation_energy_eV_per_atom": -1.322, "energy_above_hull_meV_per_atom": 100, "band_gap_eV": 0.0, "states_at_fermi_level_per_eV_per_atom": 0.19, "unenhanced_sommerfeld_coefficient_mJ_per_K2_per_mol_of_atoms": 0.45, "density_g_per_cm3": 3.17, "volume_Å3_per_atom": 10.24, "magnetic_order": "antiferromagnetic", "kind_of_order_is_decided_in_this_method": false, "net_moment_μB_per_formula_unit": 0.0, "dimensions_of_bonding": 2, "is_polar": false, "nearest_neighbours_Å": {"C–O": 1.28, "Fe–O": 1.99}, "neighbours": {"Fe": "6 O at 1.99 Å [FeO₆ octahedron]", "C": "3 O at 1.28 Å", "O": "1 C at 1.28 Å and 1 Fe at 1.99 Å (C–O–Fe 125°)"}, "lowest_mixture_of_other_formulas": [{"formula": "CO2", "space_group": "Pa-3", "share_of_atoms": 0.667, "formation_energy_eV_per_atom": -1.419, "structure_is_from": "the Materials Project"}, {"formula": "Fe2O3", "space_group": "R-3c", "share_of_atoms": 0.278, "formation_energy_eV_per_atom": -1.715, "structure_is_from": "the Materials Project"}, {"formula": "O2", "share_of_atoms": 0.056}], "energy_above_that_mixture_meV_per_atom": 100}, "notes_on_the_results": {"notes": ["The crystal's relaxation moved far from the starting structure.", "The crystal's relaxation began in space group P-1 with 36 atoms in the primitive cell, and ended within 0.03 Å of the higher symmetry of space group P-3.", "Through its 6 O, Fe shares corners with 6 C. Through its 3 O, C shares corners with 3 Fe.", "The strongest bonds, judged by their lengths, form layers, and the shortest contact between those is O–O at 3.07 Å.", "Another structure of this formula, one from the Materials Project in space group R-3, lies 9 meV per atom above the crystal.", "The magnetic order is undecided, since the lowest states are too close to rank with confidence.", "Occupations of the d shells' natural orbitals, out of 1 for each spin, with U = 2.5 eV on Fe: Fe, majority 0.99 × 3, 0.96 × 2 and minority 0.26 × 2, 0.10, 0.08 × 2.", "The electrons with a U may settle in several states, and this is the lowest that a search found in this cell.", "Its Fermi level lies about 0.4 eV below a gap of about 1.6 eV, with 2 holes between them for every 18 atoms.", "The crystal comes out as a metal with its U, which suits insulators: a U favours moments, and an order of charges or orbitals that would open a gap can be missed."]}, "run_times": {"relaxation_and_ground_state": ["The learned potential PET-OMat, first guess at the structure, which DFT may not use (36 atoms): 18 s on 4 vCPUs (AMD EPYC).", "r²SCAN+U+rVV10 single point, 46 runs: from 12 s (36 atoms, 20 k-points, spin-polarised) to 76 s (144 atoms, 20 k-points, spin-polarised, light settings) on 16 vCPUs (AMD EPYC), summing to 21 min.", "r²SCAN+U+rVV10 search for the lowest filling of the orbitals, 3 runs (36 atoms, spin-polarised, light settings): from 28 s to 53 s (both of those: 12 k-points) on 16 vCPUs (AMD EPYC), summing to 2.2 min.", "r²SCAN+U+rVV10 relaxation, 25 runs: from 44 s (36 atoms, 96 k-points, spin-polarised, 2 steps) to 6.3 min (36 atoms, 240 k-points, spin-polarised, 5 steps) on 16 vCPUs, summing to 68 min.", "r²SCAN+U+rVV10 single point with band energies (18 atoms, 528 k-points, bands at 592 k-points, spin-polarised): 2.1 min on 16 vCPUs (AMD EPYC).", "Together these used 25 vCPU-hours."]}}